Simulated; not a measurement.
{"reaction": "CuCl(PH3) → CuCl + PH3", "what": "Loss of PH3 from chloro(phosphine)copper as a neutral molecule, in the gas", "ligands": {"PH3": "phosphine"}, "about": "Each species is calculated as one uncharged molecule in vacuum, in its lowest form found, whatever its form in a real solid, liquid or vapour. Molecules are chosen to fill series, and some have never been made.", "series": ["Loss of PH3 from MCl(PH3) as a neutral molecule, in the gas", "Loss of L from CuClL as a neutral molecule, in the gas", "Loss of PH3 from Cu(PH3)Z as a neutral molecule, in the gas"], "method": {"program": "The DFT code, in Gaussian basis sets, with all electrons and scalar relativity (X2C).", "structures": "Shapes, conformers and spins were searched with the learned potential OrbMol-v2. The lowest few of each spin were then relaxed in PBE0-D3(BJ), which also gave the harmonic vibrations. That used x2c-TZVPPall on C and H, and the energies' basis on other atoms.", "energies": "Single points on those structures, each with a search for lower electronic states, in x2c-TZVPPall (quadruple zeta from K on) with added diffuse functions, and with no counterpoise correction. Open shells are unrestricted, and so is a singlet where that lowers it. Each species has the spin that is lowest in ωB97M-V, which is the main method. ωB97M(2) is a double hybrid. Its second-order term can fail badly for a partly filled d shell, above all in the first row.", "CCSD(T)": "On restricted Hartree–Fock orbitals, in x2c-TZVPPall, plus MP2's change on going to x2c-QZVPPall with added diffuse functions. Hf to Hg instead have cc-pwCVTZ-PP and cc-pwCVQZ-PP, with core potentials. The valence is correlated, with any shells just under it, and the rest is frozen. It isn't extrapolated to a complete basis.", "thermal_terms": "An ideal gas at 1 bar, of rigid rotors with PBE0-D3(BJ)'s unscaled harmonic vibrations. The entropy of modes under about 100 cm⁻¹ is damped by Grimme's formula. Only one conformer counts, so entropies and free energies of floppy molecules are rough. All the methods share these terms, and the spin–orbit shift.", "charges_and_bond_orders": "Intrinsic charges and spin populations come from the DFT code's own form of intrinsic atomic orbitals, and bond orders are Wiberg–Mayer indices in similar orbitals.", "spin_orbit_coupling": "Only degenerate radicals' first-order lowering is counted, from their PBE0 orbitals, or for a free atom from the DFT code's built-in PBE atom."}, "check_against_measurements": "On 25 measured binding enthalpies of neutral ligands (mostly CO on transition metals, and amines and ethers on group 13), ωB97M-V is off by a mean of 13 kJ/mol (12%), and misses the marks that were set beforehand. Its changes between like molecules are 52% off, and 23 of the 27 clear ones have the right sign. The other methods' mean errors are PBE0-D3(BJ) 14% (a miss), r²SCAN-D4 17% (a miss), ωB97M(2) 27% (a miss), CCSD(T) 9.9% on 18. CCSD(T)'s leaves out 2 cases with a free Cu atom or opposed spins, withheld by a rule made after this check showed that such values can be far off.", "check_of_the_search": "Of 139 random reactions that were searched again, with 2.5 times the effort and other random starts, 0 of 263 species and 2 of 32 saddles came out over 4 kJ/mol lower. The largest fall in a barrier was 41 kJ/mol (13%). The reaction enthalpies moved by a mean of 0.1 kJ/mol (0.04%). That leaves out 1 whose repeat hadn't ended.", "products_less_reactants": {"enthalpy_at_298_K_kJ_per_mol": {"ωB97M-V": 159.0, "PBE0-D3(BJ)": 171.7, "r²SCAN-D4": 198.8, "ωB97M(2)": 189.9, "CCSD(T)": 178.1}, "agreement": "The 5 values agree on its sign. They span 40 kJ/mol, or 25% of ωB97M-V's.", "its_parts_kJ_per_mol": {"ωB97M-V electronic energy": 166.1, "spin–orbit shift": 0.0, "PBE0-D3(BJ) zero-point energy": -9.4, "heating to 298 K": 2.3}, "PBE0-D3(BJ)_entropy_at_298_K_J_per_mol_K": 140, "ωB97M-V_Gibbs_energy_at_1_bar_kJ_per_mol": {"298 K": 117, "500 K": 88, "700 K": 60}, "D3(BJ)_dispersion's_part_of_PBE0's_value_kJ_per_mol": 6.2}, "the_broken_bond_in_PBE0-D3(BJ)": {"ligand": "PH3", "distances_Å": {"Cu–P": 2.129}, "bond_order": 0.51, "relaxed_force_constant_N_per_m": 164, "ligand's_intrinsic_charge_e": 0.17, "ligand's_Bader_charge_e": 0.21, "electronic_energy_to_part_the_unrelaxed_fragments_kJ_per_mol": 183, "their_relaxation_afterwards_kJ_per_mol": {"the rest": 0, "the ligand": -5}}, "ceilings_on_the_rate": {"method": "A rough ceiling, as no path was searched: the equilibrium constant, times the rate at which the two products would rejoin if every collision of hard spheres 5 Å across did so, and at most kT/h. A barrier to rejoining, a change of spin or the need to line up makes the real rate lower, perhaps by powers of ten. It's the forward rate alone, in the high-pressure limit, so a small molecule at a reactor's pressure can be far slower, and a surface far faster. The rates aren't checked against measurements, and an error of 10 kJ/mol changes one 8-fold at 300 °C. The methods share their entropies, whose error can be tenfold too, and isn't in the spread.", "200 °C": {"log10_of_the_rate_per_s": {"ωB97M-V": -0.3, "PBE0-D3(BJ)": -1.7, "r²SCAN-D4": -4.7, "ωB97M(2)": -3.7, "CCSD(T)": -2.4}, "spread_across_methods_in_powers_of_ten": 4.4, "in_ωB97M-V": {"set_by": "the products' parting", "ΔH_kJ_per_mol": 158, "log10_of_the_prefactor_of_exp(−ΔH/RT)_per_s": 17.1}}, "300 °C": {"log10_of_the_rate_per_s": {"ωB97M-V": 2.8, "PBE0-D3(BJ)": 1.6, "r²SCAN-D4": -0.9, "ωB97M(2)": -0.1, "CCSD(T)": 1.0}, "spread_across_methods_in_powers_of_ten": 3.6, "in_ωB97M-V": {"set_by": "the products' parting", "ΔH_kJ_per_mol": 157, "log10_of_the_prefactor_of_exp(−ΔH/RT)_per_s": 17.0}}, "400 °C": {"log10_of_the_rate_per_s": {"ωB97M-V": 4.9, "PBE0-D3(BJ)": 3.9, "r²SCAN-D4": 1.8, "ωB97M(2)": 2.5, "CCSD(T)": 3.4}, "spread_across_methods_in_powers_of_ten": 3.1, "in_ωB97M-V": {"set_by": "the products' parting", "ΔH_kJ_per_mol": 156, "log10_of_the_prefactor_of_exp(−ΔH/RT)_per_s": 17.0}}}, "species": [{"species": "CuCl(PH3)", "name": "chloro(phosphine)copper", "formula": "H3ClCuP", "spin": "singlet", "starts_relaxed": {"by the learned potential": 40, "by DFT, until clearly higher": 3}, "in_PBE0-D3(BJ)": {"bonds_to_the_centre": [{"ligand": "Cl", "count": 1, "distances_Å": {"Cu–Cl": 2.072}, "bond_order": 0.51, "relaxed_force_constant_N_per_m": 226, "ligand's_intrinsic_charge_e": -0.69}, {"ligand": "PH3", "count": 1, "distances_Å": {"Cu–P": 2.129}, "bond_order": 0.51, "relaxed_force_constant_N_per_m": 164, "ligand's_intrinsic_charge_e": 0.17}], "angles_degrees": {"Cl–Cu–P": [180]}, "centre's_charge_e": {"intrinsic": 0.52, "Bader": 0.43}, "dipole_moment_D": 7.44, "highest_filled_level_eV": -7.21, "orbital_gap_eV": 6.17, "zero_point_energy_kJ_per_mol": 74.7, "entropy_at_298_K_J_per_mol_K": 308, "strongest_harmonic_infrared_bands_[cm⁻¹,km/mol]": [[309, 27], [440, 9], [1005, 96], [1122, 11], [2468, 43]], "atoms_Å": "Cu 0.000 0.000 0.000; Cl 0.905 -1.312 -1.324; P -0.930 1.348 1.361; H -2.337 1.384 1.436; H -0.655 1.230 2.738; H -0.697 2.731 1.223"}}, {"species": "CuCl", "name": "copper monochloride", "formula": "ClCu", "spin": "singlet", "spins_tried": ["singlet", "triplet"], "starts_relaxed": {"by the learned potential": 14, "by DFT, until clearly higher": 2}, "in_PBE0-D3(BJ)": {"bonds_to_the_centre": [{"ligand": "Cl", "count": 1, "distances_Å": {"Cu–Cl": 2.05}, "bond_order": 0.71, "relaxed_force_constant_N_per_m": 229, "ligand's_intrinsic_charge_e": -0.6}], "centre's_charge_e": {"intrinsic": 0.6, "Bader": 0.56}, "dipole_moment_D": 4.89, "highest_filled_level_eV": -7.52, "orbital_gap_eV": 4.52, "zero_point_energy_kJ_per_mol": 2.5, "entropy_at_298_K_J_per_mol_K": 237, "strongest_harmonic_infrared_bands_[cm⁻¹,km/mol]": [[414, 19]], "atoms_Å": "Cu 0.000 0.000 0.000; Cl -1.298 -1.571 -0.228"}}, {"species": "PH3", "name": "phosphine", "formula": "H3P", "smiles": "P", "spin": "singlet"}], "run_times": ["search over shapes, conformers and spins, with the learned potential OrbMol-v2, 3 runs (2 to 6 atoms): 8 to 27 s each on 4 vCPUs (AMD EPYC).", "PBE0-D3(BJ) relaxations and vibrations, in the DFT code, 3 runs (2 to 6 atoms): 8 to 130 s each on 4 vCPUs (AMD EPYC).", "single points in four functionals, with PBE0's charges and bond orders, in the DFT code, 3 runs (2 to 6 atoms): 8 to 79 s each on 4 vCPUs (AMD EPYC).", "CCSD(T) in a triple-zeta basis, and MP2 in a quadruple-zeta one, in the DFT code (6 atoms): 29 s on 8 vCPUs (AMD EPYC).", "CCSD(T) in a triple-zeta basis, and MP2 in a quadruple-zeta one, in the DFT code, 2 runs (2 to 4 atoms): 4 to 8 s each on 4 vCPUs (AMD EPYC).", "PBE0-D3(BJ) single points of the two unrelaxed fragments, in the DFT code (2 atoms): 11 s on 4 vCPUs (AMD EPYC)."]}